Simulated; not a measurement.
{"step": "C2H6* → C2H5* + H*", "face": "CoSi₂(110)", "about": "Part of a network of reactions for the thermal atomic layer deposition of CoSi2 on itself. The slab was cut from the crystal at rev-vdW-DF2's lattice (a = 5.349 Å), and is 7.6 Å thick, with its lowest 60% of atoms held and Co and Si outermost. In rev-vdW-DF2 its surface energy is 16% above that of the lowest face that was tried, (111), at chemical potentials midway between those of the film's equilibria with its two neighbouring solids. In rev-vdW-DF2's tests of this slab with Cl, CO and an adatom, a finer k-mesh than the energies' moved an energy of adsorption by up to 0.03 eV (1.8%), a wider cell (where the site was the same) by 0.02 eV (1.3%), and more held layers by 0.03 eV (1.8%), where the percentages are of those energies' mean size.", "method": "Plane-wave PAW DFT in our DFT code. rev-vdW-DF2 made the structures and vibrations, from starts that learned potentials proposed, and r²SCAN+rVV10, optB88-vdW and RPBE are single points on those structures. optB88-vdW is close kin to rev-vdW-DF2, so their agreement shows little, and RPBE has no dispersion, so it binds large fragments too weakly. A star marks what is adsorbed. Each fragment is alone in its cell on a clean face, where a film that grows is crowded and rough. Energies are electronic, with no zero-point energy unless they say so. The slab is Co30Si60, with its lowest 54 atoms held, in a cell of 1.21 nm² by 25 Å, with a dipole correction. Its k-mesh is 2×2 shifted for structures and 3×3 shifted for energies, which are extrapolated from a Gaussian smearing of 0.2 eV. Each energy had a search for lower electronic states. rev-vdW-DF2's also tested for a magnet, and the other methods have spin only where it found one. Wavenumbers are with the slab held still, so by the reduced mass the stretch of a bond to one of its atoms is too low, by up to about half where that atom is much the lighter. Reactants and products are each at their lowest found, and apart, from runs that aren't among those timed here. Free molecules and solids were relaxed in rev-vdW-DF2 too, in cells and meshes of their own, and each method has one cutoff for them and the slab. Atoms count as bonded within 1.22 times the sum of their covalent radii plus 0.1 Å, and hollows of different stacking aren't told apart.", "search": "The learned potential PET-MAD began 18 scans and 40 guesses with the bonds half made, and refined the lowest, which it also tried at 24 other places. Another learned potential climbed from 32 copies of the lowest tops. DFT tried 3 of the lowest paths, and a lower one may exist. Moves between sites and conformers are taken to be faster than the step. One calculator jumped between all these structures, which is the likely cause of any warning on its trajectory's energy.", "known_errors": ["Against 15 barriers of small molecules on Ru, Rh, Ir and NiAl, derived from measurements (three are those of functionals that match molecular beams, one of them RPBE), the mean absolute error was 0.41 eV (46% of the mean size) in rev-vdW-DF2, 0.50 (55%) in r²SCAN+rVV10, 0.35 (39%) in optB88-vdW and 0.16 (18%) in RPBE. On average rev-vdW-DF2 put the 7 from the gas 0.56 eV (77%) too low, the 5 splittings on the surface 0.29 eV (31%) too low and the 3 recombinations 0.28 eV (22%) too high. In rev-vdW-DF2, 29 differences between them of over 0.2 eV (0.87 on average) were 58% off, and 86% had the right sign. So rev-vdW-DF2 missed our pass mark (0.2 eV and 25%, with differences under 50% off and 85% right in sign). RPBE met it. Trends between faces are barely tested. No measured case had a halogen, a precursor or a large ligand, or was on Mo or a silicide.", "A random 162 steps were searched again on PET-MAD alone, about three times as hard and from another seed. In rev-vdW-DF2 its top was over 0.1 eV lower (about 14% of a typical barrier) in 24, and that much higher in 11. Only 10 of the lower ones were converged saddles that lead to the products, and those were at most 0.5 eV lower.", "As a test of the program alone, VASP made r²SCAN+rVV10 single points on the same structures for 1099 steps of smaller fragments without spin. Its barriers differed from our DFT code's by a mean 0.004 eV (0.6% of their mean size), and by at most 0.03."], "outcome": "The top is a saddle that was converged on DFT's forces, with a negative curvature along its mode. DFT relaxations from its two sides gave the structures before and after it. Those could stop at 0.05 eV/Å, so either may be a shelf and no true minimum.", "top_above_the_reactants_eV": {"rev-vdW-DF2": 0.94, "r²SCAN+rVV10": 0.96, "optB88-vdW": 1.0, "RPBE": 1.15, "range": "0.21 eV, 21% of their mean size (0.06 eV without RPBE)"}, "top_above_the_free_molecule_eV": {"rev-vdW-DF2": 0.68, "r²SCAN+rVV10": 0.65, "optB88-vdW": 0.69, "RPBE": 1.28, "range": "0.63 eV, 76% of their mean size (0.04 eV without RPBE)", "signs": "agree"}, "reaction_energy_eV": {"rev-vdW-DF2": 0.07, "r²SCAN+rVV10": -0.05, "optB88-vdW": 0.07, "RPBE": 0.34, "range": "0.39 eV, 294% of their mean size (0.12 eV without RPBE)", "signs": "differ"}, "rates": {"about": "By transition-state theory, at kT/h over the highest in free energy of the top and the two sides, with no tunnelling, diffusion or count of equivalent paths. Where two fragments meet, a constant is per site, and is to be multiplied by both coverages. The adsorbate's atoms vibrate harmonically on a rigid slab, with imaginary modes and those under 50 cm⁻¹ raised to that, which understates the entropy of what is loosely bound.", "°C": [200, 300, 400], "forward": {"rev-vdW-DF2_zero_point_change_to_the_top_eV": -0.11, "rev-vdW-DF2_prefactor_over_the_top_at_300_°C_per_s": "2.4e+11", "log10_rate_constant_per_s": {"rev-vdW-DF2": [2.5, 4.1, 5.2], "r²SCAN+rVV10": [2.3, 3.9, 5.0], "optB88-vdW": [1.9, 3.5, 4.7], "RPBE": [0.4, 2.3, 3.7], "range": [2.1, 1.8, 1.5], "range_without_RPBE": [0.6, 0.6, 0.5]}}, "backward": {"rev-vdW-DF2_zero_point_change_to_the_top_eV": -0.03, "rev-vdW-DF2_prefactor_over_the_top_at_300_°C_per_s": "1.6e+13", "log10_rate_constant_per_s": {"rev-vdW-DF2": [4.1, 5.8, 6.9], "r²SCAN+rVV10": [2.7, 4.6, 5.9], "optB88-vdW": [3.5, 5.2, 6.5], "RPBE": [4.8, 6.4, 7.4], "range": [2.1, 1.8, 1.5], "range_without_RPBE": [1.4, 1.2, 1.0]}}, "from_the_gas": {"about": "Of an ideal gas that is trapped at every collision, and then either leaves or takes this step, on 15 sites a nm².", "collisions_per_site_and_s_at_10_Pa": [15000.0, 13000.0, 12000.0], "log10_chance_per_collision": {"rev-vdW-DF2": [-9.2, -7.9, -7.0], "r²SCAN+rVV10": [-8.8, -7.7, -6.8], "optB88-vdW": [-9.2, -8.0, -7.1], "RPBE": [-15.5, -13.2, -11.5], "range": [6.7, 5.5, 4.7], "range_without_RPBE": [0.4, 0.3, 0.3]}}}, "in_rev-vdW-DF2": {"apart": {"C2H6*": "no bond to the slab", "C2H5*": "C to 1 Si", "H*": "H to 1 Co and 1 Si"}, "along_the_path": {"before": {"eV_against_the_top_on_the_structures_mesh": -0.94, "parting_C5–H6_Å": 1.12, "bonded": "no bond to the slab"}, "top": {"eV_against_the_top_on_the_structures_mesh": 0.0, "parting_C5–H6_Å": 1.69, "bonded": "C to 1 Co; H to 1 Co and 1 Si"}, "after": {"eV_against_the_top_on_the_structures_mesh": -0.24, "parting_C5–H6_Å": 2.45, "bonded": "C to 1 Co; H to 1 Co and 1 Si"}}, "at_the_top": {"bonds_to_the_slab_Å": {"C5–Co(s)": [2.17], "H6–Co(s)": [1.53], "H6–Si(s)": [1.9]}, "own_bonds_Å": {"C1–H2": 1.1, "C1–H3": 1.1, "C1–H4": 1.1, "C1–C5": 1.52, "C5–H7": 1.1, "C5–H8": 1.1}, "bader_charge_e": -0.26, "bader_charges_e": {"C1": 0.03, "H2": -0.01, "H3": 0.0, "H4": -0.01, "C5": -0.15, "H6": -0.15, "H7": 0.01, "H8": 0.02}, "work_function_eV": {"clean": 5.09, "with_it": 4.83}, "d_band_centre_of_the_bonded_atoms_when_clean_eV": -1.17, "largest_move_of_a_slab_atom_Å": 0.21, "wavenumbers_cm-1": "811i 57 74 140 220 251 354 577 705 907 945 1011 1136 1206 1356 1422 1429 1436 1817 2916 2953 2976 2991 3018", "structure_Å": "C1 0.00 0.00 3.16; H2 0.96 0.53 3.08; H3 -0.28 -0.03 4.23; H4 0.17 -1.04 2.83; C5 -1.10 0.67 2.36; H6 -0.16 1.52 1.25; H7 -1.33 1.68 2.74; H8 -2.04 0.10 2.39; Co(s) -0.87 0.65 0.21; Si(s) -0.21 2.95 0.00"}}, "notes": ["In RPBE the reactant lies above the free molecule at this structure, so that method's rates here mean little.", "No barrier was sought between the gas and its adsorbed state."], "run_times": ["a search for a fragment's poses with the learned potential PET-MAD (98 atoms): 416 s on 16 vCPUs (Intel Xeon).", "a search for a step's saddles with the learned potential PET-MAD (98 atoms): 953 s on 16 vCPUs (AMD EPYC).", "rev-vdW-DF2 search for a saddle and its ends in our DFT code, with the learned potential PET-MAD choosing the steps (98 atoms): 1,646 s on 16 vCPUs (Intel Xeon).", "rev-vdW-DF2 relaxation of a slab in our DFT code (90 atoms): 25 s on 16 vCPUs (AMD EPYC).", "rev-vdW-DF2 single point on a slab in our DFT code, with a search for lower electronic states, 3 runs (90 to 98 atoms): 59 to 632 s each on 16 vCPUs (AMD EPYC, Intel Xeon).", "r²SCAN+rVV10 single point on a slab in our DFT code, with a search for lower electronic states, 2 runs (90 to 98 atoms): 132 to 356 s each on 16 vCPUs (AMD EPYC, Intel Xeon).", "optB88-vdW single point on a slab in our DFT code, with a search for lower electronic states, 2 runs (90 to 98 atoms): 90 to 154 s each on 16 vCPUs (AMD EPYC, Intel Xeon).", "RPBE single point on a slab in our DFT code, with a search for lower electronic states, 2 runs (90 to 98 atoms): 38 to 64 s each on 16 vCPUs (AMD EPYC, Intel Xeon).", "searches for saddles and their ends with a learned potential, and not DFT (98 atoms): 22 s on one shared H100.", "rev-vdW-DF2 force constants of an adsorbate by finite differences in our DFT code, 2 runs (98 atoms): 448 to 521 s each on 16 vCPUs (AMD EPYC, Intel Xeon)."]}